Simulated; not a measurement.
{"formula": "HfNi9Ge2", "space_group": "P4/mmm", "property": "optical response and colour of a metal", "method": {"name": "r²SCAN", "program": "dft", "known_error": "In our tests on 21 metals, its reflectance near 633 nm missed the measured one by 4 percentage points in the median, but by 19 to 28 in copper, TiN and AuAl₂, and in an earlier test by 38 in VN."}, "notes": ["The spectrum is that of independent particles, without local fields or spin–orbit coupling. The free electrons' damping isn't calculated, but taken as 0.1 eV. The transitions between bands are smeared by 0.1 eV, and their lifetimes, which would smooth peaks and dips, are left out.", "A reflectance is a flat surface's at normal incidence, and the colour is that of its mirror reflection in daylight. They and ε are means over polarisations. The film is free-standing and has that mean ε, and the sunlight is AM1.5G. The sphere is far smaller than the wavelength, and a value for a range is a mean over photon energy.", "The lowest plasmon is taken as the first energy at which ε₁ rises through zero with an ε₂ under 2, or under 5 if that zero is sharp. The strongest peak of energy loss can lie far higher. Over 8 eV ε₁ often grazes zero, so the plasmon can be many eV wide, and another zero could have counted. Its energy hasn't been tested against measurement."], "structure": {"cell": {"a": 3.606, "c": 10.652}, "sites": [["Hf", "1a", 0, 0, 0], ["Ni", "1c", 0.5, 0.5, 0], ["Ni", "2e", 0, 0.5, 0.5], ["Ni", "2h", 0.5, 0.5, 0.3395], ["Ni", "4i", 0, 0.5, 0.1775], ["Ge", "2g", 0, 0, 0.338]], "relaxed_in": "r²SCAN", "starting_structure": "a calculated one from the Alexandria database"}, "values": {"unscreened_plasma_energy_of_free_electrons_eV": 2.13, "least_unscreened_plasma_energy_over_polarisations_eV": 2.06, "polarisation_of_plasmon_and_onset": "none, as they are those of the mean ε", "lowest_plasmon_eV": 17.81, "interband_onset_eV": null, "reflectance_percent": {"450 nm": 53, "550 nm": 61, "633 nm": 67, "650 nm": 68}, "permittivity_at_633_nm": {"ε1": -11, "ε2": 26}, "interband_ε2": {"0.5 eV": 37, "0.75 eV": 48, "1 eV": 59, "1.25 eV": 50, "1.5 eV": 53, "2 eV": 25, "3 eV": 13, "5 eV": 9.6}, "plasmonic_quality_−ε1/ε2_at_633_nm": 0.42, "colour_CIELAB": {"L*": 82, "a*": 1, "b*": 8, "C*": 8}, "sunlight_absorbed_by_an_opaque_piece_percent": 38, "daylight_through_a_10_nm_film_percent": 21, "width_of_hyperbolic_range_eV": 0.0, "absorption_of_a_small_sphere_in_water_um2_per_um3": {"400 to 700 nm": 15, "700 to 1350 nm": 2.7}, "mean_interband_ε2_from_800_to_2500_nm": 51}, "ground_state": {"method": "r²SCAN", "program": "dft", "energy_above_hull_meV_per_atom": 15, "magnetic_order": "none"}, "notes_on_the_results": {"notes": ["The free electrons' plasma energy is 2.13 eV (2.2 across c and 2.1 along c). The mean ε₁ first rises through zero at 0.23 eV, but with an ε₂ of 57 that is too damped to count as a plasmon. The lowest zero that is sharp, or has little loss, is the plasmon at 17.81 eV.", "Up to 8 eV, the mean ε₂ of the transitions between bands has a local peak of 62 at 1.0 eV. It is already over 1 at 0.3 eV, the lowest energy that is looked at, so no onset is given. A clear window, in which it stays under 1 just above the plasmon, is looked for only where the plasmon lies under 5 eV.", "At 633 nm, depending on the polarisation, it reflects 66% across c and 69% along c, a contrast of 3 points.", "The absorption of a small sphere of it in water has no strong, clear peak between 0.5 and 5 eV, but rises to 52 μm² per μm³ by 5 eV. The sphere's plasmon needs ε₁ near −3.5 and a small ε₂.", "From 3.57 eV to 3.83 eV, ε₁ is negative for one polarisation and positive for another, and that is the widest of several such stretches. But to count as hyperbolic it has to be larger in size than ε₂ in both, and no such range is 0.05 eV wide. Within that stretch it comes nearest at 3.76 eV, where ε is −0.57 + 11i across c and 0.60 + 12i along c."]}, "run_times": {"this_property": ["r²SCAN single point with independent-particle optics (12 atoms, 432 k-points, 206 bands, k·p interpolation between the k-points): 4.0 min on 4 vCPUs (AMD EPYC)."]}}